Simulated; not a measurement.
{"formula": "La4SiO8", "space_group": "Pnma", "property": "point defect", "of": {"defect": "interstitial H"}, "method": {"name": "DD-RSH-CAM supercell at one k-point, with the atoms held where r²SCAN left them after a search in PBEsol, and corrected for its size", "program": "VASP 6.6.1, with our DFT code for the band gap and the permittivities, and pydefect 0.10.1 for the correction", "known_error": "Hydrogen's levels were 0.13 eV from measured ones on average in eight semiconductors, though in wide gaps it came out deep where a shallow state is also seen."}, "notes": ["Charges from +1 to −1 were calculated, in a supercell of 104 atoms whose images lie 9.6 Å apart. There, at one mean-value k-point, away from Γ, VASP relaxed eleven defect structures with PBEsol, and then, with r²SCAN, the best at each charge that the defect held. A relaxation stops, often at its first step in the second functional, once it is predicted to gain under 4 meV more in the first or 8 meV in the second, and that gain is counted. One that runs out of steps may have up to 50 meV left. The size correction (after Kumagai and Oba) uses a static permittivity of 15.2 to 19.7 by axis.", "Only its likeliest places were calculated, so a lower one may have been missed. Only the nearest neighbours are listed, so longer bonds may be left out.", "In our tests on nine oxides of Zn, Cd or main-group metals, DD-RSH-CAM's gap was always wider than the measured one, by 0.7 eV on average. So this gap may be too wide, and levels may lie nearer one edge or both than is given.", "The remaining notes are on the crystal's structure and ground state.", "The gap in r²SCAN is typically 20 to 30% too narrow, by our tests."], "caution": "Some of these results are doubtful; see the notes after them.", "structure": {"cell": {"a": 18.127, "b": 7.642, "c": 5.795}, "sites": [["La", "4c", 0.0095, 0.25, 0.0124], ["La", "4c", 0.2185, 0.25, 0.0275], ["La", "8d", 0.1053, 0.0085, 0.514], ["Si", "4c", 0.3082, 0.25, 0.4927], ["O", "4c", 0.1166, 0.25, 0.2592], ["O", "4c", 0.1246, 0.25, 0.7688], ["O", "4c", 0.3386, 0.25, 0.7605], ["O", "4c", 0.3764, 0.25, 0.3014], ["O", "8d", 0.0043, 0.5148, 0.26], ["O", "8d", 0.2409, 0.5747, 0.9328]], "relaxed_in": "r²SCAN", "starting_structure": "a guess, made by putting other elements into another crystal's structure, and relaxing or resizing it with learned potentials"}, "values": {"host_band_gap_eV": 7.06, "stable_charges": [1, -1], "transition_levels": [{"charges": "+1/-1", "above_valence_band_eV": 4.47, "below_conduction_band_eV": 2.59}]}, "ground_state": {"method": "r²SCAN", "program": "our DFT code", "energy_above_hull_meV_per_atom": 0, "magnetic_order": "none"}, "notes_on_the_results": {"notes": ["VASP then ran DD-RSH-CAM on three of the defect's structures and on the perfect cell, with the atoms held. Those are the states that were stable in r²SCAN or might become so, and the hybrid hasn't tested any other charge. The valence-band top is the perfect cell's highest level, moved by r²SCAN's step from its k-point to the true top, and the gap of 7.1 eV is DD-RSH-CAM's by our DFT code. DD-RSH-CAM's share of exact exchange falls from 100% at short range to 26% at long range, which is the inverse of the crystal's electronic permittivity, and is half way between at 0.3 Å.", "As the Fermi level rises through the gap, the defect's charge goes from +1 to −1. (+1/−1) lies 4.47 eV above the valence-band top and 2.59 eV below the conduction-band bottom. It takes more than one electron at once (negative U), and there the charge 0 lies 1.55 eV higher.", "Counting from the valence-band top, the study from r²SCAN's energies, in HSE06's gap of 5.7 eV, has (+1/−1) at 3.30 eV. That puts (+1/−1) 2.40 eV below HSE06's conduction-band bottom.", "At a charge of +1, it has 1 O at 1.03 Å. At a charge of −1, it has 5 La at 2.39 to 2.90 Å and 6 O at 2.51 to 2.82 Å.", "Much of the conduction-band bottom lies on La, whose 4f levels r²SCAN misplaces, so the defect's levels are less sure than usual."]}, "run_times": {"this_property": ["Our DFT code, r²SCAN DFPT permittivity and Born charges with their ground state (52 atoms, 12 k-points, further k-points of its own for the field's response): 57 s on 16 vCPUs (AMD EPYC).", "Our DFT code, RPA@r²SCAN dielectric matrix at one q-point with its ground state (52 atoms, 2 k-points, 3,349 empty bands, 100 eV screening cutoff): 6.5 min on 16 vCPUs (Intel Xeon).", "Our DFT code, DD-RSH-CAM single point (52 atoms, 8 k-points): 4.5 min on 32 vCPUs (Intel Xeon).", "Our DFT code, DD-RSH-CAM's screened stand-in single point with band energies (52 atoms, 8 k-points, bands at 2 k-points): 8.8 min on 32 vCPUs (Intel Xeon).", "Our DFT code, r²SCAN single point (52 atoms, 12 k-points): 14 s on 4 vCPUs (AMD EPYC).", "Our DFT code, HSE06 single point with band energies (52 atoms, 8 k-points, bands at 2 k-points): 5.4 min on 32 vCPUs (AMD EPYC).", "Our DFT code, r²SCAN single point with band energies (52 atoms, 30 k-points, bands at 4 k-points): 11 s on 16 vCPUs (AMD EPYC).", "Our DFT code, r²SCAN DFPT Γ-point phonons, permittivity and Born charges with their ground state (52 atoms, 12 k-points, further k-points of its own for the field's response): 3.9 min on 16 vCPUs (Intel Xeon).", "pydefect, finite-size charge corrections, 13 runs: 2 to 6 s each on 4 vCPUs, summing to 48 s.", "Its runs, timed or not, include those on the perfect crystal, and the semilocal search for the defect's structures."]}}